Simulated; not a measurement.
{"material": "W(110) on MoN-ended MoN(11−20) (δ-MoN structure)", "family": "metal films on conducting carbides and nitrides", "design": {"metal": "W(110)", "substrate": "MoN(11-20):MoN"}, "interface": "W(110) on MoN-ended MoN(11−20) (δ-MoN structure)", "metal_structure": "bcc", "model": "A clean film on a clean face, at 0 K. It is strained to a common cell with at least six of its atoms to a layer, and never to a smaller one or a multiple of that, even where the two lattices match, so it usually meets the face at many different sites. The work of adhesion is the work to part them, or twice the metal's surface energy if that is less. The contact angle follows from it by the Young–Dupré equation.", "method": "r²SCAN+rVV10 with PAW at 450 eV, in the DFT code. The learned potential PET-MAD searched for the face's reconstruction and the film's placing, and DFT relaxed the lowest that it found, with the ceramic's lower half held and the film's outer layers rigid. There is no dipole correction. Each material's crystal and surface energy, and an insulator's band edges, were calculated once beforehand, and aren't among this design's timed runs.", "check_against_measurements": {"summary": "The work of adhesion was compared with published wetting, mostly read at second hand (Samsonov 1980, Xiao 1996, Nicholas 1998, Frage 2002, and others). Nearly all is of liquid drops, whose works were divided by 0.78, the median ratio of the liquids' measured tensions to the calculated surface energies. Only six pairs on these crystals were scored, too few for a verdict. Changes between Ag, Cu, Co and Ni on TiN were 0.89 J/m² off, against 1.68 for predicting none. The one change of substrate was 2.7 J/m² off, against a single doubtful angle for Co on ZrN, so the least change is supported only for a change of metal. On TiN and TiC, Ag, Cu, Co and Sn came out 0.5 to 1.2 J/m² too high. Pairs that reacted in the laboratory or were disputed were left out, though some are allowed here, such as Co on TiC. The angle was not scored, and the height is unchecked. Those six are all on the rock salt structure. Two that were found later, Cu on Mo₂C and Ag on Ti₂SnC, were missed by 0.1 and 0.2 J/m². The second was calculated to wet fully, so its value is just twice silver's surface energy. The other structures are unchecked, as are films of Sb, Bi and compounds.", "properties": {"work of adhesion": {"bar": "missed, with an error in a change of 1.30 J/m² where at most 0.45 was allowed, on 4 independent changes where 8 were needed", "least_change_taken_as_resolved": "1.5 J/m²"}}}, "warnings": ["This face's ending names its highest atoms, or an ionic crystal's highest cation, which needn't make up its whole outer plane."], "work_of_adhesion_J_per_m2": 4.76, "work_to_part_J_per_m2": 4.76, "work_to_part_before_sides_relax_J_per_m2": 5.68, "work_to_part_by_PET_MAD_J_per_m2": 3.92, "contact_angle_degrees": 78, "metal_surface_energy_J_per_m2": 3.91, "ceramic_surface_energy_mean_of_both_faces_J_per_m2": 2.89, "first_layer_above_highest_ceramic_atom_angstrom": 2.07, "first_layer_to_nearest_ceramic_atom": {"W–Mo": {"least_angstrom": 2.6, "mean_angstrom": 2.73}, "W–N": {"least_angstrom": 2.08, "mean_angstrom": 2.59}}, "in_the_top_angstrom_of_a_cell_of_the_bare_face": "4 N and 4 Mo", "area_angstrom2": 55.8, "film_principal_strains": [0.052, -0.0615], "angle_as_laid_between_film_shortest_in_plane_bond_and_face_shortest_repeat_degrees": 0.0, "k_mesh": [5, 3, 1], "crystals": ["MoN is indexed in P63mc, with a = 5.723 Å, c = 5.630 Å, as DFT relaxed it. It started from the Crystallography Open Database's entry 1532798, which PET-MAD relaxed first."], "structure_relaxed_by_PET_MAD": {"cell_angstrom": [[0.0, 5.63, 0.0], [-9.913, 0.0, 0.0], [0.0, 0.0, 28.142]], "elements": ["Mo", "Mo", "N", "N", "N", "N", "Mo", "Mo", "Mo", "N", "N", "N", "Mo", "Mo", "N", "Mo", "Mo", "Mo", "N", "N", "N", "N", "Mo", "Mo", "N", "N", "N", "Mo", "Mo", "Mo", "Mo", "N", "Mo", "Mo", "N", "N", "N", "N", "Mo", "Mo", "N", "N", "Mo", "N", "Mo", "Mo", "Mo", "N", "W", "W", "W", "W", "W", "W", "W", "W", "W", "W", "W", "W", "W", "W", "W", "W", "W", "W", "W", "W", "W", "W", "W", "W", "W", "W", "W", "W", "W", "W", "W", "W"], "positions_angstrom": [[-7.475, 2.851, 6.731], [-2.439, 0.038, 6.731], [-3.948, 1.352, 6.703], [-5.965, 4.166, 6.704], [-2.324, 4.293, 5.5], [-7.59, 1.477, 5.5], [-7.416, 0.028, 6.699], [-2.496, 2.845, 6.699], [-4.79, 2.734, 7.994], [-6.64, 1.51, 8.051], [-3.273, 4.325, 8.051], [-8.922, 4.244, 6.776], [-9.874, 0.001, 8.04], [-0.04, 2.817, 8.04], [-0.991, 1.43, 6.777], [-5.124, 5.549, 7.994], [-2.546, 2.806, 9.38], [-7.367, 5.621, 9.38], [-9.088, 1.361, 9.497], [-0.826, 4.176, 9.497], [-5.782, 4.176, 9.498], [-4.131, 1.361, 9.498], [-2.41, 5.621, 9.615], [-7.503, 2.806, 9.615], [-1.662, 1.538, 10.93], [-8.256, 4.328, 10.901], [-3.294, 4.119, 10.927], [-9.806, 2.81, 10.884], [-4.871, -0.015, 10.88], [-5.017, 2.802, 10.892], [-0.116, 5.624, 10.868], [-6.612, 1.322, 10.903], [-7.451, 2.812, 12.281], [-2.454, -0.006, 12.237], [-4.102, 1.485, 12.359], [-5.8, 4.263, 12.31], [-0.83, 4.107, 12.358], [-9.077, 1.324, 12.309], [-7.419, 5.626, 12.479], [-2.472, 2.797, 12.82], [-6.604, 1.579, 13.771], [-8.243, 4.046, 13.792], [-4.928, 3.012, 13.77], [-3.359, 4.498, 13.753], [0.128, -0.179, 13.67], [-9.917, 2.596, 13.78], [-5.08, 0.149, 13.649], [-1.577, 1.124, 13.767], [-1.284, 6.145, 15.825], [-1.282, 8.962, 15.996], [-3.662, 7.906, 15.993], [-6.216, 7.296, 15.844], [-8.7, 6.762, 15.991], [-3.663, 5.091, 15.822], [-6.158, 10.106, 15.986], [-8.643, 9.572, 15.855], [0.003, 4.953, 18.178], [-0.003, 7.769, 18.136], [-2.485, 7.014, 18.166], [-4.951, 6.284, 18.174], [-7.431, 5.62, 18.147], [-2.466, 9.855, 18.164], [-4.947, 9.1, 18.134], [-7.43, 8.433, 18.163], [-1.236, 5.969, 20.406], [-1.236, 8.784, 20.406], [-3.714, 8.08, 20.406], [-6.192, 7.376, 20.406], [-8.67, 6.672, 20.406], [-3.714, 5.265, 20.406], [-6.192, 10.191, 20.406], [-8.67, 9.487, 20.406], [0.004, 4.913, 22.642], [0.004, 7.728, 22.642], [-2.475, 7.024, 22.642], [-4.953, 6.321, 22.642], [-7.431, 5.617, 22.642], [-2.475, 9.839, 22.642], [-4.953, 9.136, 22.642], [-7.431, 8.432, 22.642]]}, "structure_relaxed_by_DFT": {"cell_angstrom": [[0.0, 5.63, 0.0], [-9.913, 0.0, 0.0], [0.0, 0.0, 28.142]], "elements": ["Mo", "Mo", "N", "N", "N", "N", "Mo", "Mo", "Mo", "N", "N", "N", "Mo", "Mo", "N", "Mo", "Mo", "Mo", "N", "N", "N", "N", "Mo", "Mo", "N", "N", "N", "Mo", "Mo", "Mo", "Mo", "N", "Mo", "Mo", "N", "N", "N", "N", "Mo", "Mo", "N", "N", "Mo", "N", "Mo", "Mo", "Mo", "N", "W", "W", "W", "W", "W", "W", "W", "W", "W", "W", "W", "W", "W", "W", "W", "W", "W", "W", "W", "W", "W", "W", "W", "W", "W", "W", "W", "W", "W", "W", "W", "W"], "positions_angstrom": [[-7.475, 2.851, 6.731], [-2.439, 0.038, 6.731], [-3.948, 1.352, 6.703], [-5.965, 4.166, 6.704], [-2.324, 4.293, 5.5], [-7.59, 1.477, 5.5], [-7.416, 0.028, 6.699], [-2.496, 2.845, 6.699], [-4.79, 2.734, 7.994], [-6.64, 1.51, 8.051], [-3.273, 4.325, 8.051], [-8.922, 4.244, 6.776], [-9.874, 0.001, 8.04], [-0.04, 2.817, 8.04], [-0.991, 1.43, 6.777], [-5.124, 5.549, 7.994], [-2.546, 2.806, 9.38], [-7.367, 5.621, 9.38], [-9.088, 1.361, 9.497], [-0.826, 4.176, 9.497], [-5.782, 4.176, 9.498], [-4.131, 1.361, 9.498], [-2.41, 5.621, 9.615], [-7.503, 2.806, 9.615], [-1.652, 1.511, 10.909], [-8.269, 4.32, 10.896], [-3.296, 4.135, 10.945], [-9.845, 2.803, 10.836], [-4.86, 0.006, 10.891], [-4.998, 2.819, 10.86], [-0.109, 5.616, 10.862], [-6.603, 1.326, 10.936], [-7.462, 2.811, 12.252], [-2.455, -0.002, 12.207], [-4.09, 1.518, 12.338], [-5.806, 4.276, 12.267], [-0.84, 4.097, 12.332], [-9.087, 1.318, 12.273], [-7.428, 5.618, 12.469], [-2.468, 2.8, 12.958], [-6.603, 1.603, 13.75], [-8.265, 3.999, 13.768], [-4.925, 3.03, 13.735], [-3.357, 4.524, 13.775], [0.162, -0.209, 13.643], [-9.926, 2.554, 13.761], [-5.111, 0.166, 13.617], [-1.59, 1.077, 13.793], [-1.262, 6.119, 15.787], [-1.263, 8.946, 15.913], [-3.68, 7.919, 15.906], [-6.225, 7.305, 15.807], [-8.69, 6.736, 15.946], [-3.67, 5.109, 15.778], [-6.156, 10.133, 15.938], [-8.626, 9.563, 15.815], [0.009, 4.938, 18.139], [0.011, 7.757, 18.092], [-2.476, 7.018, 18.104], [-4.946, 6.297, 18.136], [-7.425, 5.618, 18.115], [-2.463, 9.849, 18.104], [-4.948, 9.108, 18.088], [-7.424, 8.433, 18.132], [-1.23, 5.97, 20.357], [-1.23, 8.785, 20.357], [-3.708, 8.081, 20.357], [-6.186, 7.378, 20.357], [-8.664, 6.674, 20.357], [-3.708, 5.266, 20.357], [-6.186, 10.193, 20.357], [-8.664, 9.489, 20.357], [0.01, 4.914, 22.592], [0.01, 7.73, 22.592], [-2.469, 7.026, 22.592], [-4.947, 6.322, 22.592], [-7.425, 5.618, 22.592], [-2.469, 9.841, 22.592], [-4.947, 9.137, 22.592], [-7.425, 8.433, 22.592]]}, "notes_on_the_results": {"warnings": ["Relaxed from where they part, the two sides would give 4.81 J/m². The work to part is less, since a side lies lower when it's relaxed as it was first made."]}, "run_times": ["search of a film's placings with PET-MAD (80 atoms): 65 s on 16 vCPUs (AMD EPYC).", "r²SCAN+rVV10 relaxation of a slab, 5 runs (32 to 80 atoms): 56 to 437 s each on 16 vCPUs (AMD EPYC, Intel Xeon)."]}